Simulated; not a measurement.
{"formula": "VFeSb", "space_group": "P-3m1", "property": "electric field gradients and quadrupole couplings", "method": {"name": "r²SCAN", "program": "dft", "known_error": "In our tests on 74 crystals, none a known magnet or with a U, 83 quadrupole couplings lay typically 10% from the measured ones, but small ones can be far off, and in four salts with nearly degenerate d orbitals Fe's Mössbauer splittings were mostly 1.6 to 3 times too large."}, "notes": ["The gradients are for atoms at rest. Vzz is the tensor's principal value of largest size. A coupling is the size of eQVzz/h, for the isotope's tabulated quadrupole moment Q (Stone, IAEA, INDC(NDS)-0833, 2021). A site's number counts its element's sites in the structure's order.", "Spin–orbit coupling is left out, which can move the gradients at and beside Sb. In our tests it moved some heavy elements' by next to nothing, and Bi's in Bi₂Se₃ by over half.", "The gradients are those of the magnetic state, whose order, uneven filling of the orbitals or slight distortion can give a site a gradient or an asymmetry that the structure's symmetry forbids. Where it makes a site's atoms differ, the largest is given. An NQR line leaves out the hyperfine field of that order, which would split it.", "The remaining notes are on the crystal's structure and ground state.", "r²SCAN puts the magnetic metals Cr, Fe and Co too low in energy beside many of their compounds, so one that has been made can seem unstable, most of all where that element is among its competing phases.", "r²SCAN can give a metal moments that are too large, or that the real one lacks, and can choose the wrong order.", "r²SCAN's large moments on V made several metals' volumes over 5% too large in our tests."], "caution": "Some of these results are doubtful; see the notes after them.", "structure": {"cell": {"a": 4.242, "c": 6.221}, "sites": [["V", "1a", 0, 0, 0], ["V", "1b", 0, 0, 0.5], ["Fe", "2d", "1/3", "2/3", 0.1436], ["Sb", "2d", "1/3", "2/3", 0.7233]], "relaxed_in": "r²SCAN", "starting_structure": "a calculated one from the Open Quantum Materials Database"}, "values": {"sites": {"V1": {"Vzz_1e21_V_per_m2": -0.52, "asymmetry": 0.0, "isotope": "51V", "quadrupole_coupling_size_MHz": 0.654, "highest_NQR_line_MHz": 0.14}, "V2": {"Vzz_1e21_V_per_m2": -0.19, "asymmetry": 0.0, "isotope": "51V", "quadrupole_coupling_size_MHz": 0.241, "highest_NQR_line_MHz": 0.052}, "Fe": {"Vzz_1e21_V_per_m2": 5.6, "asymmetry": 0.0}, "Sb": {"Vzz_1e21_V_per_m2": 2.06, "asymmetry": 0.0, "Vzz_axis": "along c (towards a neighbouring Fe)", "isotope": "121Sb", "quadrupole_coupling_size_MHz": 27.1, "highest_NQR_line_MHz": 8.12}}}, "ground_state": {"method": "r²SCAN", "program": "dft", "energy_above_hull_meV_per_atom": 242, "magnetic_order": "ferrimagnetic"}, "notes_on_the_results": {"notes": ["By Löwdin's projections, Sb's p orbital along the axis of Vzz holds 1.27 electrons, and the two across it 1.30 each on average. These counts move charge from anions to cations, so they compare only between sites with like neighbours, and to about 0.03 electron. In our tests an imbalance of under 0.2 electron followed the gradient poorly.", "At V1, V2 and Fe, a coarser mesh of k-points may change the gradient by up to a quarter, or by 0.04 × 10²¹ V/m² where it is small.", "The remaining notes are on the crystal's structure and ground state.", "The crystal's relaxation moved far from the starting structure.", "The crystal's relaxation began in space group P6_3/mmc with 6 atoms in the primitive cell, and didn't keep that symmetry.", "Another structure of this formula, one from the Materials Project in space group F-43m, lies 176 meV per atom below the crystal."]}, "run_times": {"this_property": ["r²SCAN single point with electric field gradients, 2 runs (6 atoms, spin-polarised): 4.5 min (2,250 k-points) and 7.5 min (4,719 k-points) on 4 vCPUs (Intel Xeon).", "r²SCAN single point (6 atoms, 1,125 k-points, spin-polarised): 2.5 min on 4 vCPUs (Intel Xeon).", "Together these used 58 vCPU-minutes."]}}